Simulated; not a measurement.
{"material": "amorphous Ga₇₅Co₂₅", "nominal_atomic_percent": {"Co": 25.0, "Ga": 75.0}, "how_its_cells_were_made": "The learned potential PET-OMat-S 1.0 cooled 6 melts of about 100 atoms (starting temperature 1200 to 1400 K) at 9 to 11 K/ps, with its pressure corrected to DFT's, to 45% of their starting temperature, and then to 300 K in a few ps. VASP, in r²SCAN at one k-point, with collinear spin from a ferromagnetic start, then relaxed each glass's atoms and volume at 0 K. So fast a quench leaves more disorder than a real glass has, and the composition may really crystallise or unmix.", "cell": "Number 6 of 6. One cell's values scatter about the glass's.", "atoms_in_the_cell": {"Co": 25, "Ga": 75}, "structure": {"method": "A learned potential's quench, relaxed in r²SCAN by VASP.", "cubic_cell_side_angstrom": 11.453, "positions_angstrom": {"Co": [[0.79, 7.46, 10.35], [6.84, 6.51, 5.06], [10.42, 6.85, 3.03], [9.75, 8.24, 11.17], [0.48, 1.85, 8.79], [4.95, 8.8, 9.07], [0.04, 4.53, 8.95], [3.1, 3.14, 0.92], [4.51, 3.3, 7.21], [3.29, 6.64, 9.99], [4.99, 4.26, 4.58], [6.69, 5.35, 0.3], [1.18, 1.28, 4.26], [10.27, 9.49, 6.56], [3.17, 10.13, 7.54], [10.17, 10.89, 0.77], [6.22, 0.66, 10.73], [2.28, 10.42, 3.4], [8.43, 8.53, 8.59], [6.9, 10.18, 3.13], [6.9, 7.93, 1.14], [7.67, 3.32, 7.81], [2.05, 6.98, 5.9], [10.06, 2.37, 1.38], [2.95, 7.57, 3.05]], "Ga": [[7.38, 4.47, 9.75], [2.87, 1.19, 2.52], [7.75, 7.14, 10.33], [0.93, 2.78, 1.8], [11.11, 7.48, 5.41], [4.97, 2.72, 2.76], [5.76, 2.98, 0.24], [6.4, 2.48, 5.82], [4.26, 5.02, 0.07], [10.63, 3.57, 10.91], [3.19, 8.95, 5.09], [5.67, 2.3, 8.99], [8.76, 6.38, 1.18], [9.41, 10.4, 10.04], [4.45, 6.65, 4.69], [8.68, 7.66, 6.42], [8.01, 7.8, 3.36], [5.25, 9.79, 0.02], [10.21, 6.23, 9.92], [1.67, 5.05, 10.74], [10.82, 8.58, 8.76], [0.38, 1.82, 6.41], [9.26, 5.24, 7.59], [7.92, 1.13, 8.85], [4.46, 11.19, 9.3], [1.91, 0.14, 8.65], [6.42, 7.44, 7.64], [2.15, 3.27, 7.92], [1.47, 6.42, 8.31], [5.45, 9.92, 6.99], [5.3, 7.25, 10.9], [8.23, 10.61, 7.16], [4.44, 0.91, 6.92], [3.95, 1.07, 0.01], [8.99, 3.04, 5.73], [9.99, 9.01, 2.13], [7.29, 4.11, 3.94], [7.88, 10.01, 0.77], [2.56, 11.39, 5.6], [11.19, 0.94, 10.84], [11.44, 10.81, 4.98], [9.89, 2.79, 8.3], [6.28, 0.68, 1.73], [3.36, 4.93, 2.71], [6.15, 8.75, 4.92], [0.86, 8.56, 3.26], [2.59, 8.95, 9.68], [5.0, 8.52, 2.34], [1.03, 3.6, 4.48], [2.89, 10.07, 1.16], [8.05, 3.72, 1.48], [0.36, 11.37, 2.31], [10.39, 4.53, 2.55], [10.63, 11.42, 8.01], [9.19, 5.66, 4.79], [3.67, 7.55, 7.58], [0.49, 9.59, 11.31], [1.97, 2.45, 10.46], [4.64, 10.95, 3.51], [2.6, 7.32, 0.73], [4.16, 4.95, 8.74], [11.43, 6.82, 0.96], [6.23, 4.96, 6.73], [0.32, 5.02, 6.51], [6.68, 0.08, 5.22], [6.89, 10.12, 9.42], [8.89, 10.17, 4.65], [3.41, 2.42, 4.99], [8.44, 1.25, 0.04], [3.16, 4.89, 6.02], [1.16, 9.1, 6.91], [10.31, 1.88, 3.93], [1.17, 5.99, 3.64], [6.1, 5.98, 2.57], [8.86, 0.31, 2.61]]}}, "density": {"method": "The volume that VASP's r²SCAN gave after the learned potential's quench.", "known_error": "Against 31 measured amorphous metals it was 3% high on average, and its root-mean-square error in a change was 9%.", "g_per_cm3": 7.41}}